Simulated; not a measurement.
{"formula": "GeO2", "space_group": "I-4m2", "property": "phonon spectrum", "method": {"name": "harmonic phonons by finite displacements in r²SCAN", "program": "The DFT code for the forces and phonopy 4.13 for the interpolation, with our own scripts for the force constants and sums", "known_error": "In our tests of r²SCAN on insulators without moments, the highest optical frequency at Γ, without any longitudinal shift, was typically 1.3% from the measured one (91 crystals) and the entropy at 298 K 1.2% (62), with nine in ten within about 6 and 4%, but one soft polar mode was 30% too low."}, "notes": ["The force constants are from frozen waves at 4 distinct wavevectors, on a superlattice that is at least 10 Å across.", "The LO–TO splitting is from Born charges and ε∞ found by perturbation theory with r²SCAN.", "The optical frequencies at Γ are without the shift of the longitudinal modes.", "The sums over the modes are given whether or not the crystal survives to each temperature, and leave out anharmonicity and thermal expansion.", "An instability between the calculated wavevectors could be missed, as could a weak one to a uniform strain.", "The Debye temperature is that of a Debye spectrum with the same mean frequency, and can lie far from the usual one, which rests on the sound waves.", "Wavevectors q are in the reciprocal axes of the conventional cell. After ≡ comes the shortest equivalent one.", "The remaining notes are on the crystal's structure and ground state.", "The gap in r²SCAN is typically 20 to 30% too narrow, by our tests."], "caution": "Some of these results are doubtful; see the notes after them.", "values": {"has_imaginary_modes": null, "highest_frequency_cm-1": 969, "optical_frequencies_at_gamma_cm-1": [16, 95, 145, 152, 191, 216, 216, 222, 222, 222, 258, 262, 262, 293, 293, 297, 339, 436, 472, 535, 535, 550, 557, 572, 572, 845, 845, 847, 870, 876, 935, 956, 956], "highest_longitudinal_frequency_at_gamma_cm-1": 968, "frequencies_at_zone_boundary_cm-1": {"q = (1/2, 1/2, 0)": [32, 36, 58, 94, 101, 103, 123, 164, 168, 222, 227, 248, 255, 258, 268, 284, 296, 296, 297, 362, 444, 458, 521, 531, 555, 564, 576, 587, 843, 849, 873, 873, 928, 948, 956, 959], "q = (0, 0, 1) ≡ (1, 0, 0)": [35, 38, 38, 79, 99, 135, 135, 163, 163, 179, 235, 257, 257, 272, 276, 277, 280, 301, 301, 373, 449, 449, 499, 545, 545, 549, 578, 606, 837, 851, 873, 873, 935, 935, 946, 969], "q = (1/2, 0, 1/2)": [47, 80, 88, 99, 111, 142, 158, 167, 176, 198, 199, 218, 247, 248, 268, 278, 291, 306, 310, 350, 461, 488, 503, 523, 558, 560, 572, 589, 846, 848, 850, 850, 950, 954, 956, 959]}, "dispersion_cm-1": {"(ζ, 0, 0)": {"ζ = 0": [0, 0, 0, 16, 95, 145, 152, 191, 216, 216, 222, 222, 228, 258, 262, 264, 293, 297, 339, 339, 436, 472, 535, 535, 550, 557, 572, 586, 845, 847, 870, 876, 935, 943, 956, 959], "ζ = 1/2*": [28, 35, 47, 75, 97, 104, 158, 162, 177, 205, 228, 238, 260, 268, 270, 278, 285, 290, 314, 362, 442, 460, 516, 540, 547, 562, 570, 597, 842, 849, 872, 874, 935, 939, 951, 965], "ζ = 1": [35, 38, 38, 79, 99, 135, 135, 163, 163, 179, 235, 257, 257, 272, 276, 277, 280, 301, 301, 373, 449, 449, 499, 545, 545, 549, 578, 606, 837, 851, 873, 873, 935, 935, 946, 969]}, "(ζ, ζ, 0)": {"ζ = 0": [0, 0, 0, 16, 95, 145, 152, 191, 216, 216, 222, 222, 228, 258, 262, 264, 293, 297, 339, 339, 436, 472, 535, 535, 550, 557, 572, 586, 845, 847, 870, 876, 935, 943, 956, 959], "ζ = 1/4*": [12, 31, 35, 54, 96, 126, 156, 170, 181, 222, 226, 233, 248, 264, 266, 270, 288, 297, 319, 356, 439, 466, 527, 533, 553, 562, 573, 586, 844, 848, 871, 875, 931, 946, 956, 959], "ζ = 1/2": [32, 36, 58, 94, 101, 103, 123, 164, 168, 222, 227, 248, 255, 258, 268, 284, 296, 296, 297, 362, 444, 458, 521, 531, 555, 564, 576, 587, 843, 849, 873, 873, 928, 948, 956, 959]}, "(0, 0, ζ)": {"ζ = 0": [0, 0, 0, 16, 96, 145, 159, 191, 216, 216, 222, 222, 222, 258, 262, 262, 293, 293, 324, 339, 436, 472, 535, 535, 550, 572, 572, 587, 845, 845, 847, 870, 935, 956, 956, 968], "ζ = 1/2*": [90, 90, 90, 92, 117, 131, 155, 155, 174, 190, 205, 205, 250, 250, 258, 294, 301, 302, 302, 350, 465, 496, 496, 511, 561, 561, 570, 594, 842, 850, 850, 851, 948, 955, 955, 959], "ζ = 1": [35, 38, 38, 79, 99, 135, 135, 163, 163, 179, 235, 257, 257, 272, 276, 277, 280, 301, 301, 373, 449, 449, 499, 545, 545, 549, 578, 606, 837, 851, 873, 873, 935, 935, 946, 969]}}, "density_of_states": {"bin_width_cm-1": 50, "percent_of_modes": [3, 9, 7, 8, 9, 14, 5, 2, 1, 5, 6, 10, 0, 0, 0, 0, 6, 6, 4, 7]}, "mean_frequency_cm-1": 428, "mean_frequency_by_element_cm-1": {"Ge": 301, "O": 491}, "debye_temperature_of_the_mean_frequency_K": 821, "widest_gap_cm-1": 231, "branch_groups": [{"branches": 20, "range_cm-1": [0, 373], "kinetic_energy_percent": {"O": 56, "Ge": 44}}, {"branches": 8, "range_cm-1": [436, 606], "kinetic_energy_percent": {"O": 68, "Ge": 32}}, {"branches": 4, "range_cm-1": [837, 876], "kinetic_energy_percent": {"O": 89, "Ge": 11}}, {"branches": 4, "range_cm-1": [928, 969], "kinetic_energy_percent": {"O": 92}}], "zero_point_energy_meV_per_atom": 79.6, "vibrational_free_energy_meV_per_atom": {"50 K": 79, "100 K": 77, "200 K": 67, "298 K": 51, "600 K": -33, "1000 K": -198}, "vibrational_entropy_J_per_K_mol_atoms": {"50 K": 2.0, "100 K": 5.7, "200 K": 13.1, "298 K": 19.3, "600 K": 33.4, "1000 K": 45.2}, "isochoric_heat_capacity_J_per_K_mol_atoms": {"50 K": 3.4, "100 K": 7.8, "200 K": 13.7, "298 K": 17.4, "600 K": 22.2, "1000 K": 23.8}, "isochoric_specific_heat_at_298_K_J_per_g_K": 0.499, "mean_on_site_force_constant_N_per_m": {"Ge": 614, "O": 315}, "rms_displacement_along_one_axis_at_298_K_Å": null, "rms_displacement_along_one_axis_at_0_K_Å": null, "rms_displacement_by_axis_at_298_K_Å": null}, "measured": ["Measured on GeO2 (rutile, P42/mnm): Debye temperature 773.3 K (293 K, from elastic constants, Hill average of single-crystal elastic constants, ultrasonic pulse).", "Measured on GeO2 (tetragonal, P42/mnm): Debye temperature 870 K.", "Measured on GeO2 (phase not stated): heat capacity 12.45 cal/(mol K) (298 K).", "Measured on GeO2 (phase not stated): heat capacity 52.1 J/(mol K) (298 K).", "Measured on GeO2 (hexagonal, P3121): heat capacity 12.412 cal/(mol K) (298 K).", "Measured on GeO2 (rutile, P42/mnm): highest zone-centre phonon 870 cm⁻¹ (single crystal, nonpolarized backscattering Raman).", "Measured on GeO2 (rutile-type, P42/mnm): highest zone-centre phonon 873 cm⁻¹ (300 K, micro-Raman spectroscopy).", "Measured on GeO2 (rutile, P42/mnm): highest zone-centre phonon 870 cm⁻¹ (single crystal, B2g, Raman).", "Measured on GeO2 (phase not stated): standard entropy 55.3 J/(mol K) (298 K).", "Measured on GeO2 (tetragonal, P42/mnm): standard entropy 9.5 cal/(mol K), or 13.2 J/(K·mol of atoms) (298 K)."], "structure": {"cell": {"a": 9.017, "c": 5.05}, "sites": [["Ge", "8g", 0.175, 0.175, 0], ["O", "8h", 0.1937, 0.6937, 0.25], ["O", "8i", 0.1967, 0, 0.1439]], "relaxed_in": "r²SCAN", "starting_structure": "a calculated one from the Alexandria database"}, "ground_state": {"method": "r²SCAN", "program": "dft", "energy_above_hull_meV_per_atom": 86, "magnetic_order": "none"}, "notes_on_the_results": {"notes": ["No mode is imaginary at the wavevectors that were calculated. Between them the interpolation dips to 8i cm⁻¹ in a few modes, which is probably its own error. Calculated directly at q = (1/8, 1/8, 0), where it gave 8i, the lowest mode is 12 cm⁻¹.", "The zone's boundary is listed only where a wave doubles the cell. The softest mode there has 55% of its kinetic energy on Ge and 45% on O. O moves furthest.", "The displacements are unsettled and may be far off, and the sums at 50 to 200 K are less sure than the rest, since they rest on the longest waves, which the interpolation makes too soft.", "A mode at Γ or on the zone's boundary is too soft, beside the calculation's noise, to be sure of its frequency or that it's real.", "The dispersion's lines are in the reciprocal axes of the conventional cell, and run from Γ up to the wave that doubles the primitive cell. A point with * is interpolated, which is least sure for the lowest branches, and can make a real mode imaginary. At ζ = 0 the longitudinal modes have their shift for that direction. Here the interpolation may well make the lowest modes too soft.", "The remaining notes are on the crystal's structure and ground state.", "The crystal's relaxation began in space group I-4 with 12 atoms in the primitive cell, and ended within 0.03 Å of the higher symmetry of space group I-4m2.", "The crystal lies 86 meV per atom above another structure of this formula, one from the Materials Project in space group P4_2/mnm."]}, "run_times": {"this_property": ["r²SCAN single point, 14 runs (12 atoms): from 13 s to 35 s (both of those: 64 k-points) on 4 vCPUs (Intel Xeon), summing to 5.5 min.", "r²SCAN single point, 44 runs: from 8 s (24 atoms, 32 k-points) to 1.9 min (96 atoms, 15 k-points) on 16 vCPUs (Intel Xeon), summing to 19 min.", "r²SCAN DFPT permittivity and Born charges with their ground state (12 atoms, 45 k-points, further k-points of its own for the field's response): 9 s on 16 vCPUs (Intel Xeon).", "phonopy, phonon spectrum and thermal properties from given force constants (12 atoms): 7 s on 4 vCPUs (Intel Xeon).", "phonopy, phonon density of states from given force constants (12 atoms): 4 s on 4 vCPUs (Intel Xeon).", "phonopy, phonon dispersion from given force constants (12 atoms): 1 s on 4 vCPUs (Intel Xeon).", "Together these used 5.5 vCPU-hours."]}}